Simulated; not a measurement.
{"formula": "Ga2TeS4", "space_group": "I4/m", "property": "point defect", "of": {"defect": "Br on S's site"}, "method": {"name": "DD-RSH-CAM supercell at one k-point, with the atoms held where r²SCAN+rVV10 left them after a search in PBEsol, and corrected for its size", "program": "VASP 6.6.1, with our DFT code for the band gap and the permittivities, and pydefect 0.10.1 for the correction", "known_error": "Seventeen donors' levels were 0.19 eV from measured ones on average, but the six deeper than 0.1 eV were 0.4 off and the worst 1.7."}, "notes": ["Charges from +1 to −3 were calculated, in a supercell of 56 atoms whose images lie 11.9 Å apart. There, at one mean-value k-point, away from Γ, VASP relaxed 22 defect structures with PBEsol, and then, with r²SCAN+rVV10, the best at each charge that the defect held. A relaxation stops, often at its first step in the second functional, once it is predicted to gain under 4 meV more in the first or 8 meV in the second, and that gain is counted. One that runs out of steps may have up to 50 meV left. The size correction (after Kumagai and Oba) uses a static permittivity of 8 to 21 by axis.", "Only the nearest neighbours are listed, so longer bonds may be left out.", "The remaining notes are on the crystal's structure and ground state.", "The gap in r²SCAN+rVV10 is typically 20 to 30% too narrow, by our tests."], "structure": {"cell": {"a": 7.246, "c": 6.138}, "sites": [["Ga", "4d", 0, 0.5, 0.25], ["Te", "2a", 0, 0, 0], ["S", "8h", 0.1662, 0.333, 0]], "relaxed_in": "r²SCAN+rVV10", "starting_structure": "a calculated one from the Alexandria database"}, "values": {"host_band_gap_eV": 2.78, "stable_charges": [1, -1], "transition_levels": [{"charges": "+1/-1", "above_valence_band_eV": 1.7, "below_conduction_band_eV": 1.08}]}, "ground_state": {"method": "r²SCAN+rVV10", "program": "our DFT code", "energy_above_hull_meV_per_atom": 8, "magnetic_order": "none"}, "notes_on_the_results": {"notes": ["VASP then ran DD-RSH-CAM on five of the defect's structures and on the perfect cell, with the atoms held. Those are the states that were stable in r²SCAN or might become so, and the hybrid hasn't tested any other charge. The valence-band top is the perfect cell's highest level, moved by r²SCAN's step from its k-point to the true top, and the gap of 2.8 eV is DD-RSH-CAM's by our DFT code. These values leave out spin–orbit coupling, which hardly changes the ground state's gap. DD-RSH-CAM's share of exact exchange falls from 100% at short range to 14% at long range, which is the inverse of the crystal's electronic permittivity, and is half way between at 0.4 Å.", "As the Fermi level rises through the gap, the defect's charge goes from +1 to −1. (+1/−1) lies 1.70 eV above the valence-band top and 1.08 eV below the conduction-band bottom. It takes more than one electron at once (negative U), and there the charge 0 lies 0.30 eV higher.", "Counting from the valence-band top, the study from r²SCAN+rVV10's energies, in HSE06's gap of 2.6 eV, has (+1/0) at 1.54 eV; (0/−1) at 1.56 eV; (−1/−2) at 2.57 eV. That puts (+1/0) 1.05 eV, (0/−1) 1.03 eV and (−1/−2) 0.01 eV below HSE06's conduction-band bottom. That study's energy at a charge of 0 isn't plain r²SCAN's, whose self-interaction tends to spread a carrier. The trapped electron's energy is taken from its orbital, as calculated in the same structure without that carrier. Not all of that study's levels are settled.", "At a charge of +1, it has 2 Ga at 2.52 Å, where S had 2 Ga at 2.30 Å and 1 Te at 2.70 Å (of which 1 Te is now 3.16 Å away), and lies 0.3 Å off the site. At a charge of −1, it has 2 Ga at 2.63 to 2.86 Å and 1 Te at 3.07 Å, where S had 2 Ga at 2.30 Å and 1 Te at 2.70 Å, and lies 1.1 Å off the site, and one Te atom has moved 1.1 Å towards the defect's site.", "With self-interaction taken out, the study in r²SCAN traps an electron 1.05 eV from the conduction-band bottom, at a charge of 0. Methods can differ by half an eV or more on such a carrier, even on one structure."]}, "run_times": {"this_property": ["Our DFT code, r²SCAN DFPT permittivity and Born charges with their ground state (7 atoms, 96 k-points, further k-points of its own for the field's response): 12 s on 16 vCPUs (AMD EPYC).", "Our DFT code, RPA@r²SCAN dielectric matrix at one q-point with its ground state (7 atoms, 4 k-points, 672 empty bands, 150 eV screening cutoff): 7 s on 16 vCPUs (AMD EPYC).", "Our DFT code, DD-RSH-CAM single point (7 atoms, 4×4×4 k-mesh): 18 s on 16 vCPUs (Intel Xeon).", "Our DFT code, DD-RSH-CAM's screened stand-in single point with band energies (7 atoms, 4×4×4 k-mesh, bands at 4 k-points): 77 s on 16 vCPUs (Intel Xeon).", "Our DFT code, r²SCAN single point, 2 runs (7 atoms): 8 s (4×4×4 k-mesh) and 10 s (256 k-points) on 4 vCPUs (AMD EPYC).", "Our DFT code, r²SCAN single point with band energies, 4 runs (7 atoms, 4×4×4 k-mesh): from 7 s (bands at 36 k-points) to 12 s (bands at 79 k-points) on 4 vCPUs (AMD EPYC), summing to 35 s.", "Our DFT code, HSE06 single point with band energies (7 atoms, 4×4×4 k-mesh, bands at 4 k-points): 46 s on 16 vCPUs (AMD EPYC).", "Our DFT code, r²SCAN single point with band energies (7 atoms, 108 k-points, bands at 4 k-points): 7 s on 4 vCPUs (AMD EPYC).", "Our DFT code, r²SCAN DFPT Γ-point phonons, permittivity and Born charges with their ground state (7 atoms, 96 k-points, further k-points of its own for the field's response): 15 s on 16 vCPUs (AMD EPYC).", "pydefect, finite-size charge corrections, 44 runs: 2 to 4 s each on 4 vCPUs, summing to 1.7 min.", "Its runs, timed or not, include those on the perfect crystal, and the semilocal search for the defect's structures."]}}